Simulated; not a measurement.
{"formula": "Na2In2GeSe6", "space_group": "Cc", "property": "the gap, split-off energies, and Rashba and valley splittings of an insulator", "method": {"name": "a study of the band edges with spin–orbit coupling, starting from the crystal as relaxed in r²SCAN+rVV10", "program": "dft", "settings": {"functional": "r2SCAN"}, "run_in": "r²SCAN with spin–orbit coupling", "as_run": ["The DFT code calculated the crystal again in r²SCAN with spin–orbit coupling, self-consistently and with no atom moved."], "in_general": "The DFT code finds the band edges self-consistently with spin–orbit coupling, on the ground state's structure. A Rashba or other linear coefficient is half the slope at which the spins' branches part, from where time reversal joins them. In r²SCAN, split-off energies lie typically 5% under the measurements in Carrier and Wei (arXiv:cond-mat/0403409). One giant Rashba splitting matches Sakano's photoemission (arXiv:1205.3005). The gaps are too narrow. The DFT code gives the levels and spins. Our own scripts take their differences and slopes, and take the crystal field out of a split-off energy by Hopfield's model."}, "notes": ["The DFT code calculated the crystal again in r²SCAN with spin–orbit coupling, self-consistently and with no atom moved."], "values": {"band_gap_with_spin–orbit_coupling_in_r²SCAN_in_eV": 1.78, "split-off_energy_of_the_valence_edge_in_r²SCAN_in_eV": null, "spin_splitting_at_the_valence_edge_in_r²SCAN_in_meV": 32, "linear_coefficient_of_the_valence_edge's_spin_splitting_in_r²SCAN_in_eV_Å": 0.42, "share_of_Rashba's_pattern_in_the_valence_edge's_spins_in_r²SCAN_in_%": 62, "share_of_the_valence_edge's_spins_on_one_axis_in_r²SCAN_in_%": 98, "overall_share_of_the_valence_edge's_spins_on_one_axis_in_r²SCAN_in_%": 92, "split-off_energy_of_the_conduction_edge_in_r²SCAN_in_eV": null, "spin_splitting_at_the_conduction_edge_in_r²SCAN_in_meV": 0, "linear_coefficient_of_the_conduction_edge's_spin_splitting_in_r²SCAN_in_eV_Å": 0.06, "share_of_Rashba's_pattern_in_the_conduction_edge's_spins_in_r²SCAN_in_%": 49, "share_of_the_conduction_edge's_spins_on_one_axis_in_r²SCAN_in_%": 99, "overall_share_of_the_conduction_edge's_spins_on_one_axis_in_r²SCAN_in_%": 99, "valley_splitting_of_the_valence_edge_in_r²SCAN_in_meV": 0}, "structure": {"cell": {"a": 12.725, "b": 8.096, "c": 12.822, "beta": 108.9}, "sites": [["Na", "4a", 0, 0.0763, 0], ["Na", "4a", 0.2184, 0.3052, 0.67], ["In", "4a", 0.0364, 0.4209, 0.3135], ["In", "4a", 0.3513, 0.0644, 0.0087], ["Ge", "4a", 0.2903, 0.226, 0.2551], ["Se", "4a", 0.0185, 0.2758, 0.4854], ["Se", "4a", 0.2103, 0.0038, 0.8112], ["Se", "4a", 0.213, 0.2578, 0.0636], ["Se", "4a", 0.25, 0.4603, 0.3461], ["Se", "4a", 0.4143, 0.2005, 0.6268], ["Se", "4a", 0.4847, 0.235, 0.2999]], "relaxed_in": "r²SCAN+rVV10", "starting_structure": "a measured one from the Crystallography Open Database"}, "notes_on_the_results": {"notes": ["Band gap with the coupling: 1.78 eV, indirect, from a point near k = (0.08, 0, −0.04) to Γ, against 1.84 eV without it. At the conduction edge's k-point the direct gap is only 8.6 meV wider. Here k is in the reciprocal axes of the conventional cell.", "Without the coupling, neither edge is a threefold level that lies clear of the other bands, so no split-off energy is given.", "Spins at the valence edge: the band's two branches lie 32 meV apart. The edge lies 0.042 Å⁻¹ from Γ, where time reversal makes them meet, and 8.6 meV higher than the band there. Near Γ they part by 2αk, with a linear coefficient α of 0.42 eV Å roughly along [3 0 −1], 0.12 along [0 1 0], and next to nothing at right angles to both. The spins keep mostly to one axis, along [0 1 0]. Their component along it makes up 98% of their squared length, with each direction of k weighted by its splitting squared. But the spin–orbit field that splits the branches keeps less to one axis than the spins do, since they follow it more fully along some axes than along others. The field's share, which is the largest α² over the sum of α² along α's three principal axes, is 92%, and counts as the overall share. Rashba's pattern makes up 62% of the spins' squared length, with the same weights.", "Spins at the conduction edge: the band's two branches lie within 1 meV of each other. Near Γ they part by 2αk, with a linear coefficient α of 0.06 eV Å along [1 0 0] and next to nothing across it. The spins keep mostly to one axis, along [0 1 0]. Their component along it makes up 99% of their squared length, with each direction of k weighted by its splitting squared. Rashba's pattern makes up 49% of the spins' squared length, with the same weights."]}, "run_times": {"this_calculation": ["r²SCAN single point (22 atoms, 18 k-points): 24 s on 4 vCPUs (AMD EPYC).", "r²SCAN single point (22 atoms, 64 k-points): 25 s on 16 vCPUs (AMD EPYC).", "r²SCAN single point with band energies, 2 runs (22 atoms, 18 k-points): 25 s (bands at 50 k-points) and 25 s (bands at 14 k-points) on 16 vCPUs (AMD EPYC).", "r²SCAN+SOC single point with band energies (22 atoms, 18 k-points, with a search for the band edges over many further k-points): 2.1 min on 16 vCPUs (AMD EPYC).", "Together these used 55 vCPU-minutes."]}}